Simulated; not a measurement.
{"formula": "ScTaCo4", "space_group": "F-43m", "property": "electric field gradients and quadrupole couplings", "method": {"name": "r²SCAN", "program": "dft", "known_error": "In our tests on 74 crystals, none a known magnet or with a U, 83 quadrupole couplings lay typically 10% from the measured ones, but small ones can be far off, and in four salts with nearly degenerate d orbitals Fe's Mössbauer splittings were mostly 1.6 to 3 times too large."}, "notes": ["The gradients are for atoms at rest. Vzz is the tensor's principal value of largest size. A coupling is the size of eQVzz/h, for the isotope's tabulated quadrupole moment Q (Stone, IAEA, INDC(NDS)-0833, 2021).", "Spin–orbit coupling is left out, which can move the gradients at and beside Ta. In our tests it moved some heavy elements' by next to nothing, and Bi's in Bi₂Se₃ by over half.", "The gradients are those of the magnetic state, whose order, uneven filling of the orbitals or slight distortion can give a site a gradient or an asymmetry that the structure's symmetry forbids. Where it makes a site's atoms differ, the largest is given. An NQR line leaves out the hyperfine field of that order, which would split it.", "The remaining notes are on the crystal's structure and ground state.", "r²SCAN puts the magnetic metals Cr, Fe and Co too low in energy beside many of their compounds, so one that has been made can seem unstable, most of all where that element is among its competing phases.", "r²SCAN can give a metal moments that are too large, or that the real one lacks, and can choose the wrong order."], "structure": {"cell": {"a": 6.801}, "sites": [["Sc", "4a", 0, 0, 0], ["Ta", "4c", 0.25, 0.25, 0.25], ["Co", "16e", 0.625, 0.625, 0.625]], "relaxed_in": "r²SCAN", "starting_structure": "a calculated one from the Alexandria database"}, "values": {"sites": {"Sc": {"Vzz_1e21_V_per_m2": 0.0}, "Ta": {"Vzz_1e21_V_per_m2": 0.0}, "Co": {"Vzz_1e21_V_per_m2": -4.66, "asymmetry": 0.0, "Vzz_axis": "along ⟨111⟩", "isotope": "59Co", "quadrupole_coupling_size_MHz": 47.3, "highest_NQR_line_MHz": 10.1}}}, "ground_state": {"method": "r²SCAN", "program": "dft", "energy_above_hull_meV_per_atom": 70, "magnetic_order": "ferromagnetic"}, "notes_on_the_results": {"notes": ["Among the atoms of Co, Vzz lies along 4 different directions.", "By Löwdin's projections, Co's d orbitals hold 7.79 electrons, and dxy + dx²−y² − (dxz + dyz)/2 − dz² is −0.02, with z along the axis of Vzz. These counts move charge from anions to cations, so they compare only between sites with like neighbours, and to about 0.03 electron. A positive imbalance makes Vzz more positive, but uneven p orbitals, which aren't counted, often outweigh it."]}, "run_times": {"this_property": ["r²SCAN single point with electric field gradients (6 atoms, 17×17×17 k-mesh, spin-polarised): 42 s on 16 vCPUs (Intel Xeon).", "r²SCAN single point with electric field gradients (6 atoms, 13×13×13 k-mesh, spin-polarised): 39 s on 4 vCPUs (AMD EPYC).", "r²SCAN single point (6 atoms, 10×10×10 k-mesh, spin-polarised): 31 s on 4 vCPUs (AMD EPYC).", "Together these used 16 vCPU-minutes."]}}